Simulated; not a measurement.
{"series": "A molecule breaks one of a surface atom's bonds (the etchant: HCl; the proton's relay: none; the surface: α-cristobalite SiO₂(101) with 4.9 single silanols per nm²; the site: 1; the atom's end groups at first: F; the reacting element: Sn; the kind of bond: one to the solid; the earlier steps' gas: HF)", "what_changes": "the number of earlier steps on that atom", "about": "These values are gathered from the members' own records, and the series may have further members that aren't given here. A pair of members is compared in the methods that have both. The methods disagree on it if two put it in opposite orders, each by more than any stated margin, and it's otherwise too close to tell if one is within that margin. Signs are counted likewise. A percentage is null where the mean size is within the margin. Agreement between methods doesn't show that they're right.", "quantities": [{"quantity": "the largest rise on the whole way from the reactants to the products, any desorption included, in eV", "methods_and_checks": [{"for": ["0, (*O)₃SnF, bond to *O (a back bond)", "2, (*O)SnF₃, bond to *O (a back bond)"], "about": "Plane-wave PAW DFT on slabs in VASP 6.6.1, with no zero-point terms. A learned potential proposed the structures, r²SCAN+rVV10 converged them, and any other method is a single point on those. Where 17 saddles from the same search were set against experiments, mostly for small molecules on silicon and metals, r²SCAN+rVV10's energy from the gas was off by 0.38 eV on average (70% of their mean size), and too low in 16. Against seven measured activation energies of eliminations from silanes, halodisilanes and germanes in the gas, r²SCAN+rVV10 with zero-point terms was off by 0.18 eV on average (8%), and missed our mark on the changes between like reactions (0.28 eV off, or about 100% of their mean size). On those molecules ωB97M-V (7%) and CCSD(T) (5%) met our marks. The highest step of one atom's removal didn't predict the measured activation energies of eight whole etches of Si and SiO₂, and missed our mark. Three of those, all by halogens or their atoms, had a stage for which no path to a stable product was found, and the other five were off by 0.8 eV on average (about 80%). These checks, and any counts of repeated searches, are from calculations in our DFT code, another code. The quickest 26 of 28 steps that were searched afresh in both codes had the same sort of outcome, though in one a search found only a part of the path. Their r²SCAN+rVV10 barriers and other energies differed by a mean 0.018 eV (under 2%), and by at most 0.05 eV but for two reaction energies (0.13 and 0.28 eV), whose searches probably found different products. The other 2 weren't compared. RPBE has no dispersion term, so can put a state that dispersion binds, as it does a large adsorbed molecule, far too high. The methods' agreement is therefore also counted without it. A value “on a cluster” is a hybrid's on the slab, corrected to the named method on a cluster that is cut from it, and so isn't independent of that hybrid's."}, {"for": ["1, (*O)₂SnF₂, bond to *O (a back bond)"], "about": "Plane-wave PAW DFT on slabs in VASP 6.6.1, with no zero-point terms. A learned potential proposed the structures, r²SCAN+rVV10 converged them, and any other method is a single point on those. Where 17 saddles from the same search were set against experiments, mostly for small molecules on silicon and metals, r²SCAN+rVV10's energy from the gas was off by 0.38 eV on average (70% of their mean size), and too low in 16. Against seven measured activation energies of eliminations from silanes, halodisilanes and germanes in the gas, r²SCAN+rVV10 with zero-point terms was off by 0.18 eV on average (8%), and missed our mark on the changes between like reactions (0.28 eV off, or about 100% of their mean size). On those molecules ωB97M-V (7%) and CCSD(T) (5%) met our marks. The highest step of one atom's removal didn't predict the measured activation energies of eight whole etches of Si and SiO₂, and missed our mark. Three of those, all by halogens or their atoms, had a stage for which no path to a stable product was found, and the other five were off by 0.8 eV on average (about 80%). These checks, and any counts of repeated searches, are from calculations in our DFT code, another code. The quickest 26 of 28 steps that were searched afresh in both codes had the same sort of outcome, though in one a search found only a part of the path. Their r²SCAN+rVV10 barriers and other energies differed by a mean 0.018 eV (under 2%), and by at most 0.05 eV but for two reaction energies (0.13 and 0.28 eV), whose searches probably found different products. The other 2 weren't compared. RPBE has no dispersion term, so can put a state that dispersion binds, as it does a large adsorbed molecule, far too high. The methods' agreement is therefore also counted without it."}], "members": [{"member": "0, (*O)₃SnF, bond to *O (a back bond)", "note": "The bond may stay as a dative one, so this is an addition across it.", "r²SCAN+rVV10": 0.22, "CCSD(T) on a cluster": 0.44, "HSE06-D3(BJ)": 0.31, "rev-vdW-DF2": 0.24, "RPBE": 0.33, "ωB97M-V on a cluster": 0.38}, {"member": "1, (*O)₂SnF₂, bond to *O (a back bond)", "note": "Its path reached no stable product."}, {"member": "2, (*O)SnF₃, bond to *O (a back bond)", "r²SCAN+rVV10": 1.24, "HSE06-D3(BJ)": 1.0, "rev-vdW-DF2": 0.95, "RPBE": 1.15, "ωB97M-V on a cluster": 1.16}], "agreement": {"margin": 0.03, "all methods but CCSD(T) on a cluster and RPBE and ωB97M-V on a cluster": {"on_each_member's_sign": {"agree": 2, "disagree": 0}, "on_each_pair's_order": {"agree": 1, "disagree": 0}}, "all methods": {"on_each_member's_sign": {"agree": 2, "disagree": 0}, "on_each_pair's_order": {"agree": 1, "disagree": 0}}, "HSE06-D3(BJ) against r²SCAN+rVV10": {"on_each_member's_sign": {"agree": 2, "disagree": 0}, "on_each_pair's_order": {"agree": 1, "disagree": 0}, "mean_difference": -0.075, "mean_absolute_difference_as_percent_of_the_mean_size": 22.6, "mean_absolute_difference_in_changes_between_members_as_percent_of_their_mean_size": 32.4}, "rev-vdW-DF2 against r²SCAN+rVV10": {"on_each_member's_sign": {"agree": 2, "disagree": 0}, "on_each_pair's_order": {"agree": 1, "disagree": 0}, "mean_difference": -0.135, "mean_absolute_difference_as_percent_of_the_mean_size": 21.2, "mean_absolute_difference_in_changes_between_members_as_percent_of_their_mean_size": 30.4}, "RPBE against r²SCAN+rVV10": {"on_each_member's_sign": {"agree": 2, "disagree": 0}, "on_each_pair's_order": {"agree": 1, "disagree": 0}, "mean_difference": 0.01, "mean_absolute_difference_as_percent_of_the_mean_size": 13.7, "mean_absolute_difference_in_changes_between_members_as_percent_of_their_mean_size": 19.6}, "ωB97M-V on a cluster against r²SCAN+rVV10": {"on_each_member's_sign": {"agree": 2, "disagree": 0}, "on_each_pair's_order": {"agree": 1, "disagree": 0}, "mean_difference": 0.04, "mean_absolute_difference_as_percent_of_the_mean_size": 16.4, "mean_absolute_difference_in_changes_between_members_as_percent_of_their_mean_size": 23.5}}}, {"quantity": "the adsorption energy, in eV", "methods_and_checks": [{"for": ["0, (*O)₃SnF, bond to *O (a back bond)", "2, (*O)SnF₃, bond to *O (a back bond)"], "about": "Plane-wave PAW DFT on slabs in VASP 6.6.1, with no zero-point terms. A learned potential proposed the structures, r²SCAN+rVV10 converged them, and any other method is a single point on those. Where 17 saddles from the same search were set against experiments, mostly for small molecules on silicon and metals, r²SCAN+rVV10's energy from the gas was off by 0.38 eV on average (70% of their mean size), and too low in 16. Against seven measured activation energies of eliminations from silanes, halodisilanes and germanes in the gas, r²SCAN+rVV10 with zero-point terms was off by 0.18 eV on average (8%), and missed our mark on the changes between like reactions (0.28 eV off, or about 100% of their mean size). On those molecules ωB97M-V (7%) and CCSD(T) (5%) met our marks. The highest step of one atom's removal didn't predict the measured activation energies of eight whole etches of Si and SiO₂, and missed our mark. Three of those, all by halogens or their atoms, had a stage for which no path to a stable product was found, and the other five were off by 0.8 eV on average (about 80%). These checks, and any counts of repeated searches, are from calculations in our DFT code, another code. The quickest 26 of 28 steps that were searched afresh in both codes had the same sort of outcome, though in one a search found only a part of the path. Their r²SCAN+rVV10 barriers and other energies differed by a mean 0.018 eV (under 2%), and by at most 0.05 eV but for two reaction energies (0.13 and 0.28 eV), whose searches probably found different products. The other 2 weren't compared. RPBE has no dispersion term, so can put a state that dispersion binds, as it does a large adsorbed molecule, far too high. The methods' agreement is therefore also counted without it. A value “on a cluster” is a hybrid's on the slab, corrected to the named method on a cluster that is cut from it, and so isn't independent of that hybrid's."}, {"for": ["1, (*O)₂SnF₂, bond to *O (a back bond)"], "about": "Plane-wave PAW DFT on slabs in VASP 6.6.1, with no zero-point terms. A learned potential proposed the structures, r²SCAN+rVV10 converged them, and any other method is a single point on those. Where 17 saddles from the same search were set against experiments, mostly for small molecules on silicon and metals, r²SCAN+rVV10's energy from the gas was off by 0.38 eV on average (70% of their mean size), and too low in 16. Against seven measured activation energies of eliminations from silanes, halodisilanes and germanes in the gas, r²SCAN+rVV10 with zero-point terms was off by 0.18 eV on average (8%), and missed our mark on the changes between like reactions (0.28 eV off, or about 100% of their mean size). On those molecules ωB97M-V (7%) and CCSD(T) (5%) met our marks. The highest step of one atom's removal didn't predict the measured activation energies of eight whole etches of Si and SiO₂, and missed our mark. Three of those, all by halogens or their atoms, had a stage for which no path to a stable product was found, and the other five were off by 0.8 eV on average (about 80%). These checks, and any counts of repeated searches, are from calculations in our DFT code, another code. The quickest 26 of 28 steps that were searched afresh in both codes had the same sort of outcome, though in one a search found only a part of the path. Their r²SCAN+rVV10 barriers and other energies differed by a mean 0.018 eV (under 2%), and by at most 0.05 eV but for two reaction energies (0.13 and 0.28 eV), whose searches probably found different products. The other 2 weren't compared. RPBE has no dispersion term, so can put a state that dispersion binds, as it does a large adsorbed molecule, far too high. The methods' agreement is therefore also counted without it."}], "members": [{"member": "0, (*O)₃SnF, bond to *O (a back bond)", "note": "The bond may stay as a dative one, so this is an addition across it.", "r²SCAN+rVV10": -0.5, "CCSD(T) on a cluster": -0.48, "HSE06-D3(BJ)": -0.49, "rev-vdW-DF2": -0.47, "RPBE": -0.13, "ωB97M-V on a cluster": -0.48}, {"member": "1, (*O)₂SnF₂, bond to *O (a back bond)", "r²SCAN+rVV10": -0.64, "HSE06-D3(BJ)": -0.52, "rev-vdW-DF2": -0.55, "RPBE": -0.08}, {"member": "2, (*O)SnF₃, bond to *O (a back bond)", "r²SCAN+rVV10": -0.46, "HSE06-D3(BJ)": -0.43, "rev-vdW-DF2": -0.41, "RPBE": -0.12, "ωB97M-V on a cluster": -0.37}], "agreement": {"margin": 0.03, "all methods but CCSD(T) on a cluster and RPBE and ωB97M-V on a cluster": {"on_each_member's_sign": {"agree": 3, "disagree": 0}, "on_each_pair's_order": {"agree": 2, "disagree": 0, "too_close_to_tell": 1}}, "all methods": {"on_each_member's_sign": {"agree": 3, "disagree": 0}, "on_each_pair's_order": {"agree": 0, "disagree": 2, "too_close_to_tell": 1}}, "HSE06-D3(BJ) against r²SCAN+rVV10": {"on_each_member's_sign": {"agree": 3, "disagree": 0}, "on_each_pair's_order": {"agree": 2, "disagree": 0, "too_close_to_tell": 1}, "mean_difference": 0.0533, "mean_absolute_difference_as_percent_of_the_mean_size": 10.0, "mean_absolute_difference_in_changes_between_members_as_percent_of_their_mean_size": 61.1}, "rev-vdW-DF2 against r²SCAN+rVV10": {"on_each_member's_sign": {"agree": 3, "disagree": 0}, "on_each_pair's_order": {"agree": 3, "disagree": 0}, "mean_difference": 0.0567, "mean_absolute_difference_as_percent_of_the_mean_size": 10.6, "mean_absolute_difference_in_changes_between_members_as_percent_of_their_mean_size": 33.3}, "RPBE against r²SCAN+rVV10": {"on_each_member's_sign": {"agree": 3, "disagree": 0}, "on_each_pair's_order": {"agree": 0, "disagree": 2, "too_close_to_tell": 1}, "mean_difference": 0.423, "mean_absolute_difference_as_percent_of_the_mean_size": 79.4, "mean_absolute_difference_in_changes_between_members_as_percent_of_their_mean_size": 122.2}, "ωB97M-V on a cluster against r²SCAN+rVV10": {"on_each_member's_sign": {"agree": 2, "disagree": 0}, "on_each_pair's_order": {"agree": 1, "disagree": 0}, "mean_difference": 0.055, "mean_absolute_difference_as_percent_of_the_mean_size": 11.5, "mean_absolute_difference_in_changes_between_members_as_percent_of_their_mean_size": 175.0}}}, {"quantity": "the reaction energy, in eV", "methods_and_checks": [{"for": ["0, (*O)₃SnF, bond to *O (a back bond)", "2, (*O)SnF₃, bond to *O (a back bond)"], "about": "Plane-wave PAW DFT on slabs in VASP 6.6.1, with no zero-point terms. A learned potential proposed the structures, r²SCAN+rVV10 converged them, and any other method is a single point on those. Where 17 saddles from the same search were set against experiments, mostly for small molecules on silicon and metals, r²SCAN+rVV10's energy from the gas was off by 0.38 eV on average (70% of their mean size), and too low in 16. Against seven measured activation energies of eliminations from silanes, halodisilanes and germanes in the gas, r²SCAN+rVV10 with zero-point terms was off by 0.18 eV on average (8%), and missed our mark on the changes between like reactions (0.28 eV off, or about 100% of their mean size). On those molecules ωB97M-V (7%) and CCSD(T) (5%) met our marks. The highest step of one atom's removal didn't predict the measured activation energies of eight whole etches of Si and SiO₂, and missed our mark. Three of those, all by halogens or their atoms, had a stage for which no path to a stable product was found, and the other five were off by 0.8 eV on average (about 80%). These checks, and any counts of repeated searches, are from calculations in our DFT code, another code. The quickest 26 of 28 steps that were searched afresh in both codes had the same sort of outcome, though in one a search found only a part of the path. Their r²SCAN+rVV10 barriers and other energies differed by a mean 0.018 eV (under 2%), and by at most 0.05 eV but for two reaction energies (0.13 and 0.28 eV), whose searches probably found different products. The other 2 weren't compared. RPBE has no dispersion term, so can put a state that dispersion binds, as it does a large adsorbed molecule, far too high. The methods' agreement is therefore also counted without it. A value “on a cluster” is a hybrid's on the slab, corrected to the named method on a cluster that is cut from it, and so isn't independent of that hybrid's."}, {"for": ["1, (*O)₂SnF₂, bond to *O (a back bond)"], "about": "Plane-wave PAW DFT on slabs in VASP 6.6.1, with no zero-point terms. A learned potential proposed the structures, r²SCAN+rVV10 converged them, and any other method is a single point on those. Where 17 saddles from the same search were set against experiments, mostly for small molecules on silicon and metals, r²SCAN+rVV10's energy from the gas was off by 0.38 eV on average (70% of their mean size), and too low in 16. Against seven measured activation energies of eliminations from silanes, halodisilanes and germanes in the gas, r²SCAN+rVV10 with zero-point terms was off by 0.18 eV on average (8%), and missed our mark on the changes between like reactions (0.28 eV off, or about 100% of their mean size). On those molecules ωB97M-V (7%) and CCSD(T) (5%) met our marks. The highest step of one atom's removal didn't predict the measured activation energies of eight whole etches of Si and SiO₂, and missed our mark. Three of those, all by halogens or their atoms, had a stage for which no path to a stable product was found, and the other five were off by 0.8 eV on average (about 80%). These checks, and any counts of repeated searches, are from calculations in our DFT code, another code. The quickest 26 of 28 steps that were searched afresh in both codes had the same sort of outcome, though in one a search found only a part of the path. Their r²SCAN+rVV10 barriers and other energies differed by a mean 0.018 eV (under 2%), and by at most 0.05 eV but for two reaction energies (0.13 and 0.28 eV), whose searches probably found different products. The other 2 weren't compared. RPBE has no dispersion term, so can put a state that dispersion binds, as it does a large adsorbed molecule, far too high. The methods' agreement is therefore also counted without it."}], "members": [{"member": "0, (*O)₃SnF, bond to *O (a back bond)", "note": "The bond may stay as a dative one, so this is an addition across it. It's to the lowest product found, which is at another bond or site than the path. The path's own is -1.12 eV in r²SCAN+rVV10.", "r²SCAN+rVV10": -1.3, "HSE06-D3(BJ)": -1.2, "rev-vdW-DF2": -1.13, "RPBE": -0.71}, {"member": "1, (*O)₂SnF₂, bond to *O (a back bond)", "note": "Its path reached no stable product."}, {"member": "2, (*O)SnF₃, bond to *O (a back bond)", "note": "It's to the lowest product found. The path's own is +0.71 eV in r²SCAN+rVV10.", "r²SCAN+rVV10": 0.61, "HSE06-D3(BJ)": 0.47, "rev-vdW-DF2": 0.29, "RPBE": -0.58}], "agreement": {"margin": 0.03, "all methods but RPBE": {"on_each_member's_sign": {"agree": 2, "disagree": 0}, "on_each_pair's_order": {"agree": 1, "disagree": 0}}, "all methods": {"on_each_member's_sign": {"agree": 1, "disagree": 1}, "on_each_pair's_order": {"agree": 1, "disagree": 0}}, "HSE06-D3(BJ) against r²SCAN+rVV10": {"on_each_member's_sign": {"agree": 2, "disagree": 0}, "on_each_pair's_order": {"agree": 1, "disagree": 0}, "mean_difference": -0.02, "mean_absolute_difference_as_percent_of_the_mean_size": 12.6, "mean_absolute_difference_in_changes_between_members_as_percent_of_their_mean_size": 12.6}, "rev-vdW-DF2 against r²SCAN+rVV10": {"on_each_member's_sign": {"agree": 2, "disagree": 0}, "on_each_pair's_order": {"agree": 1, "disagree": 0}, "mean_difference": -0.075, "mean_absolute_difference_as_percent_of_the_mean_size": 25.7, "mean_absolute_difference_in_changes_between_members_as_percent_of_their_mean_size": 25.7}, "RPBE against r²SCAN+rVV10": {"on_each_member's_sign": {"agree": 1, "disagree": 1}, "on_each_pair's_order": {"agree": 1, "disagree": 0}, "mean_difference": -0.3, "mean_absolute_difference_as_percent_of_the_mean_size": 93.2, "mean_absolute_difference_in_changes_between_members_as_percent_of_their_mean_size": 93.2}}}]}